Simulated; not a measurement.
{"layers_of": "AlF", "formula": "AlF", "series": "Only the coverage changes.", "face": "Ni₂Al₃(10-11)", "about": "Part of a network of reactions for the thermal atomic layer deposition of Ni2Al3 on itself. The slab was cut from the crystal at rev-vdW-DF2's lattice (a = 4.023, c = 4.895 Å), and is 8.5 Å thick, with its lowest 56% of atoms held and Al outermost. In rev-vdW-DF2 it had the lowest surface energy of 27 endings of 9 low-index faces that aren't polar, each in its smallest cell, at chemical potentials midway between those of the film's equilibria with its two neighbouring solids. In rev-vdW-DF2's tests of this slab with Cl, CO and an adatom, a finer k-mesh than the energies' moved an energy of adsorption by up to 0.01 eV (0.9%), a wider cell (where the site was the same) by 0.01 eV (0.9%), and more held layers by 0.04 eV (2.9%), where the percentages are of those energies' mean size.", "method": "Plane-wave PAW DFT in our DFT code. rev-vdW-DF2 made the structures and vibrations, from starts that learned potentials proposed, and r²SCAN+rVV10, optB88-vdW and RPBE are single points on those structures. optB88-vdW is close kin to rev-vdW-DF2, so their agreement shows little. RPBE has no dispersion, so it binds large fragments too weakly, to the slab and to each other. A star marks what is adsorbed. Energies are electronic, with no zero-point energy unless they say so. PET-MAD ran with D3 dispersion. The slab is Al60Ni30, with its lowest 50 atoms held, in a cell of 1.21 nm² by 25 Å, with a dipole correction. Its k-mesh is 2×2 shifted for structures and 3×3 for energies, which are extrapolated from a Gaussian smearing of 0.2 eV. Each energy had a search for lower electronic states. rev-vdW-DF2's also tested for a magnet, and the other methods have spin only where it found one. Each layer is the lowest that was found with every copy whole and touching the slab, and with no atom of the slab over about 1.8 Å from its site. It has to repeat with the cell, so an order that doesn't fit is missed. Copies may not come within bonding distance, of about 1.25 single bonds, except by metal, Si or B atoms, or as bare P. Nothing here tests a layer against breaking up, or against a compound of the film.", "known_errors": ["Against 9 binding energies of H, O and small molecules on Ru, Rh and Ir, derived from measurements, the mean absolute error was 0.33 eV (29% of the mean size) in rev-vdW-DF2, 0.49 (43%) in r²SCAN+rVV10, 0.33 (29%) in optB88-vdW and 0.29 (25%) in RPBE. In rev-vdW-DF2, all of them were too strong. RPBE's error is mostly that of NH₃ and two alkanes, which it binds too weakly or not at all. In rev-vdW-DF2, 7 differences between them of over 0.2 eV (0.61 on average) were 25% off, and 100% had the right sign. So rev-vdW-DF2 missed our pass mark (0.2 eV and 25%, with differences under 50% off and 85% right in sign). Trends between faces are barely tested. No measured case had a halogen, a precursor or a large ligand, or was on Mo or a compound.", "Against the 7 densest layers seen in vacuum on Ru and Rh, the mean absolute error was 0.10 of a layer (17% of the mean size) in rev-vdW-DF2, 0.14 (23%) in r²SCAN+rVV10, 0.10 (17%) in optB88-vdW and 0.08 (14%) in RPBE. Ours end where one more molecule binds by under 30 kT, partly at assumed temperatures, and Cl's and Br's were 56% and 31% too dense in rev-vdW-DF2, though slow sticking may limit the measured ones. Against 2 measured falls of binding with coverage on Ru, the mean absolute error was 0.18 eV (41% of the mean size) in rev-vdW-DF2, 0.15 (34%) in r²SCAN+rVV10, 0.18 (40%) in optB88-vdW and 0.07 (16%) in RPBE. So rev-vdW-DF2 met our pass mark (20% in the layers, and 0.2 eV and 50% in the falls). No measured case was of a large ligand, or on Mo or a compound.", "For 42 random fragments and faces, a search twice as long from another seed differed by 0.010 eV a copy on average over 216 counts (4% of their mean change with coverage), and 0.24 at worst, where no atom of the slab had moved by over 0.8 Å. Where one had, it was 0.037 eV a copy on average over 69 counts (11% of their mean change with coverage), and 0.23 at worst.", "In 54 random cases with no spin in the narrower cells, VASP's r²SCAN+rVV10 gave the changes in a copy's mean energy with coverage within 0.011 eV of this program's on average (2.4% of their mean size), and 0.05 eV at worst."], "search": "At each count the learned potential PET-MAD began 64 to 112 relaxations, of ordered and random arrangements and of changes to the lowest. Another learned potential also ranked the lowest, with short anneals. DFT relaxed up to 5 of each count, and a lower one may exist.", "reaction": "AlF(g) → AlF*", "how_to_read": "A further copy's energy is the mean for those added since the row before. Structures have z from the clean slab's highest atom. Only the last listed copy vibrates, with everything else still, and it needn't be a typical one.", "clean_face_in_rev-vdW-DF2": {"sides_Å": [[11.72, 0.0], [-5.55, 10.32]], "repeats_of_its_smallest_cell": 5, "work_function_eV": 3.87, "highest_atoms_Å": "Ni -1.27 9.65 -1.27; Ni 0.83 1.39 -1.27; Ni 2.19 7.58 -1.27; Ni 5.64 5.52 -1.28; Ni 9.09 3.45 -1.27; Ni 6.43 2.92 -1.21; Ni 2.98 4.98 -1.21; Ni 9.88 0.86 -1.21; Ni -3.93 9.11 -1.21; Ni -0.48 7.05 -1.21; Al 5.34 1.11 0.00; Al 1.90 3.17 0.00; Al 3.25 9.36 0.00; Al 6.70 7.30 0.00; Al -1.56 5.23 0.00; Al 7.98 1.59 -0.06; Al 4.53 3.67 -0.06; Al 5.88 9.85 -0.06; Al -2.38 7.78 -0.06; Al 1.07 5.72 -0.06; Al 0.63 8.89 -0.01; Al 2.72 0.63 0.00; Al 4.08 6.82 0.00; Al 7.53 4.76 -0.01; Al -0.73 2.70 -0.01"}, "layers": [{"copies": 1, "per_nm²": 0.8, "each_further_copy_eV": {"rev-vdW-DF2": -2.02, "r²SCAN+rVV10": -2.42, "optB88-vdW": -2.0, "RPBE": -1.98, "range": "0.44 eV, 21% of their mean size (0.42 eV without RPBE)", "signs": "agree"}, "in_rev-vdW-DF2": {"copies_by_their_bonds": {"Al to 4 Al": 1}, "bonds_to_the_slab_Å": {"Al–Al": "2.67 to 2.76"}, "mean_bader_charge_e": -0.16, "work_function_eV": 4.71, "largest_move_of_a_slab_atom_Å": 0.44, "the_last_copy's_wavenumbers_cm-1": "72 79 179 186 193 774", "structure_Å": "Al -1.20 9.76 2.02; F -1.06 9.99 3.68"}}, {"copies": 3, "per_nm²": 2.5, "each_further_copy_eV": {"rev-vdW-DF2": -1.9, "r²SCAN+rVV10": -2.43, "optB88-vdW": -1.84, "RPBE": -1.62, "range": "0.81 eV, 42% of their mean size (0.59 eV without RPBE)", "signs": "agree"}, "mean_of_all_copies_eV": {"rev-vdW-DF2": -1.94, "r²SCAN+rVV10": -2.43, "optB88-vdW": -1.89, "RPBE": -1.74}, "in_rev-vdW-DF2": {"copies_by_their_bonds": {"Al to 4 Al": 3}, "bonds_to_the_slab_Å": {"Al–Al": "2.62 to 3.16"}, "to_the_nearest_other_copy_Å": "1.89 to 1.90", "contacts_of_bonding_length_between_copies": {"Al–F": 2, "Al–Al": 2}, "mean_bader_charge_e": -0.15, "work_function_eV": 4.56, "largest_move_of_a_slab_atom_Å": 0.32, "the_last_copy's_wavenumbers_cm-1": "98 121 203 275 291 746", "structure_Å": "Al 0.89 1.39 1.89; F 0.59 2.48 3.32; Al 3.04 4.97 1.91; F 1.91 4.70 3.33; Al 0.47 4.07 2.29; F -0.86 4.87 2.94"}}, {"copies": 5, "per_nm²": 4.1, "each_further_copy_eV": {"rev-vdW-DF2": -1.68, "r²SCAN+rVV10": -2.12, "optB88-vdW": -1.65, "RPBE": -1.42, "range": "0.70 eV, 41% of their mean size (0.47 eV without RPBE)", "signs": "agree"}, "mean_of_all_copies_eV": {"rev-vdW-DF2": -1.84, "r²SCAN+rVV10": -2.31, "optB88-vdW": -1.8, "RPBE": -1.61}, "in_rev-vdW-DF2": {"copies_by_their_bonds": {"Al to 4 Al": 4, "Al to 3 Al; F to 1 Al": 1}, "bonds_to_the_slab_Å": {"Al–Al": "2.60 to 3.07", "F–Al": "2.03"}, "to_the_nearest_other_copy_Å": "1.81 to 3.70", "contacts_of_bonding_length_between_copies": {"Al–Al": 3, "Al–F": 2}, "mean_bader_charge_e": -0.24, "work_function_eV": 5.17, "largest_move_of_a_slab_atom_Å": 0.33, "the_last_copy_is_bonded": "Al to 4 Al", "the_last_copy's_wavenumbers_cm-1": "129 185 206 237 343 449", "structure_Å": "Al -3.43 6.50 1.89; F -3.21 5.15 3.26; Al 3.05 4.88 2.14; F 3.39 4.87 3.78; Al 5.07 8.33 1.87; F 5.04 8.44 3.54; Al 9.40 4.02 2.17; F 8.52 2.48 2.03; Al 0.43 4.17 1.84; F -0.85 3.80 3.22"}}, {"copies": 8, "per_nm²": 6.6, "each_further_copy_eV": {"rev-vdW-DF2": -2.12, "r²SCAN+rVV10": -2.54, "optB88-vdW": -2.11, "RPBE": -1.72, "range": "0.82 eV, 39% of their mean size (0.43 eV without RPBE)", "signs": "agree"}, "mean_of_all_copies_eV": {"rev-vdW-DF2": -1.94, "r²SCAN+rVV10": -2.39, "optB88-vdW": -1.91, "RPBE": -1.65}, "in_rev-vdW-DF2": {"copies_by_their_bonds": {"Al to 2 Al": 3, "Al to 4 Al": 3, "Al to 3 Al": 1, "Al to 1 Al": 1}, "bonds_to_the_slab_Å": {"Al–Al": "2.56 to 3.17"}, "to_the_nearest_other_copy_Å": "1.79 to 1.91", "contacts_of_bonding_length_between_copies": {"Al–Al": 8, "Al–F": 7}, "work_function_eV": 4.56, "largest_move_of_a_slab_atom_Å": 0.39, "the_last_copy_is_bonded": "Al to 4 Al", "the_last_copy's_wavenumbers_cm-1": "129 160 185 257 339 425", "structure_Å": "Al -0.64 1.55 2.54; F 0.98 1.80 3.35; Al -3.05 6.16 2.00; F -4.30 6.49 3.32; Al -5.98 6.78 2.59; F -6.67 5.31 3.45; Al -1.46 -1.31 2.25; F -1.38 0.20 3.46; Al -0.43 7.08 1.90; F -1.64 6.56 3.22; Al 2.37 2.10 2.15; F 3.52 2.84 3.37; Al 5.04 3.65 2.66; F 6.26 2.85 3.50; Al -2.59 3.49 1.89; F -1.60 2.84 3.40"}}, {"copies": 10, "per_nm²": 8.3, "each_further_copy_eV": {"rev-vdW-DF2": -2.24, "r²SCAN+rVV10": -2.73, "optB88-vdW": -2.21, "RPBE": -1.88, "range": "0.85 eV, 38% of their mean size (0.52 eV without RPBE)", "signs": "agree"}, "mean_of_all_copies_eV": {"rev-vdW-DF2": -2.0, "r²SCAN+rVV10": -2.46, "optB88-vdW": -1.97, "RPBE": -1.7}, "in_rev-vdW-DF2": {"copies_by_their_bonds": {"Al to 2 Al": 5, "Al to 1 Al": 2, "Al to 4 Al": 2, "Al to 3 Al": 1}, "bonds_to_the_slab_Å": {"Al–Al": "2.56 to 3.15"}, "to_the_nearest_other_copy_Å": "1.79 to 1.85", "contacts_of_bonding_length_between_copies": {"Al–F": 9, "Al–Al": 10}, "mean_bader_charge_e": -0.11, "work_function_eV": 4.55, "largest_move_of_a_slab_atom_Å": 0.41, "the_last_copy_is_bonded": "Al to 4 Al", "the_last_copy's_wavenumbers_cm-1": "146 160 201 217 351 419", "structure_Å": "Al 4.72 1.12 2.41; F 3.31 1.78 3.32; Al -0.81 1.37 2.54; F 0.70 1.86 3.40; Al -2.17 6.33 2.31; F -3.70 6.78 3.30; Al -5.37 6.70 2.56; F -5.70 5.07 3.34; Al -1.38 -1.58 2.28; F -1.41 -0.03 3.47; Al -0.35 8.20 2.52; F -0.72 9.87 3.32; Al 2.02 2.91 2.64; F 2.13 4.22 3.68; Al 2.32 7.67 2.00; F 1.20 7.96 3.50; Al 6.34 3.62 2.17; F 5.88 2.23 3.33; Al -2.56 3.60 1.96; F -1.87 2.59 3.41"}}, {"copies": 13, "per_nm²": 10.8, "each_further_copy_eV": {"rev-vdW-DF2": -1.74, "r²SCAN+rVV10": -2.45, "optB88-vdW": -1.61, "RPBE": -1.27, "range": "1.18 eV, 67% of their mean size (0.84 eV without RPBE)", "signs": "agree"}, "mean_of_all_copies_eV": {"rev-vdW-DF2": -1.94, "r²SCAN+rVV10": -2.46, "optB88-vdW": -1.89, "RPBE": -1.6}, "in_rev-vdW-DF2": {"copies_by_their_bonds": {"Al to 4 Al": 6, "Al to 1 Al": 3, "Al to 2 Al": 3, "Al to 3 Al": 1}, "bonds_to_the_slab_Å": {"Al–Al": "2.58 to 3.09"}, "to_the_nearest_other_copy_Å": "1.79 to 1.93", "contacts_of_bonding_length_between_copies": {"Al–Al": 20, "Al–F": 13}, "mean_bader_charge_e": -0.07, "work_function_eV": 4.38, "largest_move_of_a_slab_atom_Å": 0.35, "the_last_copy_is_bonded": "Al to 4 Al", "the_last_copy's_wavenumbers_cm-1": "138 169 201 218 297 468", "structure_Å": "Al 7.12 0.19 2.01; F 6.26 1.24 3.28; Al 2.17 2.64 2.64; F 3.78 2.31 3.52; Al -0.56 7.15 2.08; F -1.54 7.99 3.49; Al -3.18 8.04 2.59; F -3.54 6.42 3.42; Al 0.83 -0.13 2.53; F 1.58 1.18 3.57; Al 2.75 7.99 2.39; F 1.83 9.22 3.37; Al 5.23 2.54 2.46; F 6.02 3.78 3.53; Al 2.94 5.15 1.93; F 2.51 6.50 3.36; Al 9.86 0.83 1.78; F 10.89 0.52 3.29; Al 5.61 7.76 2.13; F 4.33 8.31 3.31; Al 9.24 3.47 1.81; F 8.51 3.95 3.44; Al 7.13 5.05 2.78; F 5.77 6.22 3.18; Al 0.06 4.53 1.96; F 0.69 3.53 3.40"}}, {"copies": 14, "per_nm²": 11.6, "each_further_copy_eV": {"rev-vdW-DF2": -1.38, "r²SCAN+rVV10": -2.21, "optB88-vdW": -1.38, "RPBE": -0.92, "range": "1.29 eV, 88% of their mean size (0.83 eV without RPBE)", "signs": "agree"}, "mean_of_all_copies_eV": {"rev-vdW-DF2": -1.9, "r²SCAN+rVV10": -2.44, "optB88-vdW": -1.85, "RPBE": -1.55}, "in_rev-vdW-DF2": {"copies_by_their_bonds": {"Al to 4 Al": 6, "Al to 1 Al": 4, "Al to 2 Al": 4}, "bonds_to_the_slab_Å": {"Al–Al": "2.54 to 3.01"}, "to_the_nearest_other_copy_Å": "1.80 to 2.76", "contacts_of_bonding_length_between_copies": {"Al–Al": 24, "Al–F": 13}, "work_function_eV": 4.53, "largest_move_of_a_slab_atom_Å": 0.43, "the_last_copy_is_bonded": "Al to 4 Al", "the_last_copy's_wavenumbers_cm-1": "150 175 201 235 342 450", "structure_Å": "Al 8.93 3.64 1.95; F 8.69 4.84 3.33; Al -0.37 6.90 1.75; F -0.89 7.36 3.47; Al -0.99 2.12 3.16; F 0.17 1.01 3.98; Al 1.31 0.54 2.54; F 2.33 1.93 3.23; Al 2.91 5.04 1.89; F 3.75 5.81 3.41; Al -3.95 6.07 2.31; F -3.37 7.32 3.48; Al 2.16 8.00 1.86; F 2.20 8.24 3.55; Al 3.52 2.47 1.95; F 4.83 2.14 3.25; Al -2.18 8.58 2.91; F -3.42 9.69 3.65; Al 5.03 6.72 2.48; F 6.29 5.83 3.38; Al 0.03 10.98 2.51; F -0.94 9.83 3.49; Al 4.63 9.66 2.17; F 5.06 8.30 3.36; Al 8.47 1.19 2.66; F 7.00 0.73 3.63; Al 0.33 4.31 1.92; F 0.00 3.61 3.62"}}, {"copies": 15, "per_nm²": 12.4, "each_further_copy_eV": {"rev-vdW-DF2": -0.75, "r²SCAN+rVV10": -1.4, "optB88-vdW": -0.56, "RPBE": -0.25, "range": "1.15 eV, 155% of their mean size (0.84 eV without RPBE)", "signs": "agree"}, "mean_of_all_copies_eV": {"rev-vdW-DF2": -1.83, "r²SCAN+rVV10": -2.37, "optB88-vdW": -1.77, "RPBE": -1.47}, "in_rev-vdW-DF2": {"copies_by_their_bonds": {"Al to 2 Al": 6, "Al to 4 Al": 6, "Al to 1 Al": 2, "Al to 3 Al": 1}, "bonds_to_the_slab_Å": {"Al–Al": "2.50 to 3.12"}, "to_the_nearest_other_copy_Å": "1.81 to 2.74", "contacts_of_bonding_length_between_copies": {"Al–Al": 27, "Al–F": 14}, "work_function_eV": 4.67, "largest_move_of_a_slab_atom_Å": 0.45, "the_last_copy_is_bonded": "Al to 4 Al", "the_last_copy's_wavenumbers_cm-1": "149 178 204 242 315 482", "structure_Å": "Al 8.67 3.40 2.36; F 8.92 4.94 3.31; Al -0.42 6.86 1.81; F -0.89 7.42 3.52; Al -1.01 2.00 2.96; F 0.06 0.92 3.96; Al 1.26 0.48 2.58; F 2.26 1.86 3.28; Al 2.82 5.01 1.89; F 3.86 5.48 3.43; Al -3.76 6.12 2.26; F -3.38 7.33 3.53; Al 2.19 7.78 1.83; F 2.25 7.90 3.52; Al 6.06 2.84 2.00; F 7.16 3.04 3.45; Al 3.37 2.36 1.94; F 4.68 2.54 3.23; Al -2.21 8.59 2.96; F -3.44 9.68 3.73; Al 5.11 6.38 2.48; F 6.47 5.69 3.36; Al 0.25 10.25 2.14; F -0.99 9.91 3.41; Al 4.86 9.19 2.09; F 5.11 7.96 3.41; Al 8.59 0.64 2.37; F 7.11 0.24 3.38; Al 0.26 4.30 1.95; F -0.06 3.50 3.59"}}], "denser_layers": "With 16 copies PET-MAD's relaxations left no such layer: a copy broke up (17 starts); a copy rose out of contact with the slab (15 starts). DFT didn't try that count. So the last row is where the search ended, and a real layer may saturate before or after it.", "unevenness": "In rev-vdW-DF2 these counts lie above patches of a thinner and a denser layer: 3 (0.20 eV a cell), 5 (0.84 eV a cell), 8 (0.48 eV a cell). Either the copies gather into islands, or the cell or the search missed a lower arrangement.", "whether_the_methods_agree_on_further_copies": {"margin_eV": 0.05, "on_each_member's_sign": {"agree": 8, "disagree": 0}, "on_each_pair's_order": {"agree": 21, "disagree": 4, "too_close_to_tell": 3}}, "run_times": ["a search for a fragment's layers with the learned potential PET-MAD (130 atoms): 5,286 s on 16 vCPUs (AMD EPYC).", "anneals by molecular dynamics, and relaxations with a learned potential, and not DFT, 8 runs (92 to 120 atoms): 91 to 146 s each on one shared H100.", "relaxations with a learned potential, and not DFT, 8 runs (92 to 120 atoms): 1 to 3 s each on one shared H100.", "rev-vdW-DF2 relaxation of a slab in our DFT code, 35 runs (90 to 120 atoms): 31 to 319 s each on 16 vCPUs (AMD EPYC, Intel Xeon).", "rev-vdW-DF2 single point on a slab in our DFT code, with a search for lower electronic states, 10 runs (90 to 120 atoms): 43 to 861 s each on 16 vCPUs (AMD EPYC, Intel Xeon).", "r²SCAN+rVV10 single point on a slab in our DFT code, with a search for lower electronic states, 9 runs (90 to 120 atoms): 135 to 458 s each on 16 vCPUs (AMD EPYC, Intel Xeon).", "optB88-vdW single point on a slab in our DFT code, with a search for lower electronic states, 9 runs (90 to 120 atoms): 32 to 128 s each on 16 vCPUs (AMD EPYC, Intel Xeon).", "RPBE single point on a slab in our DFT code, with a search for lower electronic states, 9 runs (90 to 120 atoms): 29 to 93 s each on 16 vCPUs (AMD EPYC, Intel Xeon).", "rev-vdW-DF2 force constants of an adsorbate by finite differences in our DFT code, 8 runs (92 to 120 atoms): 146 to 571 s each on 16 vCPUs (AMD EPYC, Intel Xeon)."]}